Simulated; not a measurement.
{"formula": "C8H6Br2Cl2CuN4", "space_group": "P2_1/c", "property": "band gap", "method": {"name": "HSE06, without phonons or spin–orbit coupling", "program": "dft", "known_error": "In our tests on 44 magnetic insulators of 3d metals, HSE06 missed the measured gap, mostly an edge of absorption, by 0.7 eV on average, and was usually too wide."}, "notes": ["Whether the gap is direct is judged in the zone of the magnetic cell, which is twice as large as the crystal's primitive cell and folds its bands.", "Excitations within a partly filled d shell can absorb light far below this gap.", "The remaining notes are on the crystal's structure and ground state.", "r²SCAN binds monovalent Cu in halides too weakly against divalent Cu and the metal, by 0.3 to 0.5 eV for each Cu atom in our tests against measurement. So it makes the real CuCl, CuBr and CuI unstable, and halides with less Cu too stable.", "r²SCAN+rVV10 can choose the wrong magnetic order, or give one to a crystal that really has none."], "values": {"band_gap_eV": 2.65, "gap_type": "indirect", "least_direct_gap_eV": 2.69, "sizes_of_the_largest_moments_within_atomic_spheres_μB": {"Cu": 0.65}}, "structure": {"cell": {"a": 3.821, "b": 9.99, "c": 15.998, "beta": 97.86}, "sites": [["Cu", "2a", 0, 0, 0], ["C", "4e", 0.0057, 0.1236, 0.8322], ["C", "4e", 0.0133, 0.7279, 0.7257], ["C", "4e", 0.14, 0.7296, 0.0674], ["C", "4e", 0.1698, 0.6294, 0.1285], ["N", "4e", 0.0523, 0.6468, 0.5883], ["N", "4e", 0.1009, 0.6479, 0.206], ["H", "4e", 0.0434, 0.2114, 0.7105], ["H", "4e", 0.0695, 0.0225, 0.8152], ["H", "4e", 0.1867, 0.7117, 0.0032], ["Br", "4e", 0.435, 0.1324, 0.0882], ["Cl", "4e", 0.3026, 0.029, 0.6023]], "relaxed_in": "r²SCAN+rVV10", "starting_structure": "a measured one from the Crystallography Open Database"}, "ground_state": {"method": "r²SCAN+rVV10", "program": "dft", "energy_above_hull_meV_per_atom": 286, "band_gap_eV": 1.13, "magnetic_order": "antiferromagnetic"}, "run_times": {"this_property": ["HSE06 single point with band energies (92 atoms, 4 k-points, bands at 6 k-points, spin-polarised): 2.4 min on 32 vCPUs (AMD EPYC)."]}}